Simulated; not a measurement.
{"formula": "C12H14N2O5", "space_group": "P-1", "property": "effective masses", "method": {"name": "r²SCAN+rVV10 without spin–orbit coupling or phonons, as the bare bands' conductivity masses, averaged over each edge's carriers at 300 K", "program": "The DFT code and BoltzTraP2 26.3.1"}, "notes": ["A carrier's mass is the harmonic mean over directions.", "The distance to the next band is the least at one k-point, among the states within 0.1 eV of the edge.", "A density-of-states mass gives the effective density of states at 300 K, and can lie under the conductivity mass where a band isn't parabolic.", "Values are capped at 50 mₑ. A heavier mass is only rough, and the interpolation's noise can make it far too light.", "Coordinates of k are in the reciprocal axes of the conventional cell.", "The remaining notes are on the crystal's structure and ground state.", "In a crystal of molecules, the gap in r²SCAN+rVV10 was typically 35 to 45% narrower than by G₀W₀ in our tests."], "structure": {"cell": {"a": 6.389, "b": 6.858, "c": 13.815, "alpha": 93.97, "beta": 97.62, "gamma": 103.51}, "sites": [["C", "2i", 0.0042, 0.2643, 0.1253], ["C", "2i", 0.1299, 0.1977, 0.2131], ["C", "2i", 0.1548, 0.3287, 0.0501], ["C", "2i", 0.2168, 0.0203, 0.1811], ["C", "2i", 0.2356, 0.4303, 0.4766], ["C", "2i", 0.2519, 0.3262, 0.5584], ["C", "2i", 0.261, 0.6373, 0.4909], ["C", "2i", 0.2928, 0.4278, 0.6526], ["C", "2i", 0.2998, 0.7423, 0.5837], ["C", "2i", 0.307, 0.1959, 0.035], ["C", "2i", 0.3149, 0.636, 0.6649], ["C", "2i", 0.3157, 0.3094, 0.7385], ["H", "2i", 0.0254, 0.1522, 0.2681], ["H", "2i", 0.0643, 0.6112, 0.8521], ["H", "2i", 0.0642, 0.3356, 0.9779], ["H", "2i", 0.1334, 0.8604, 0.9073], ["H", "2i", 0.083, 0.8841, 0.1628], ["H", "2i", 0.205, 0.3537, 0.4032], ["H", "2i", 0.2327, 0.1648, 0.5494], ["H", "2i", 0.2653, 0.3233, 0.2467], ["H", "2i", 0.2591, 0.4807, 0.0721], ["H", "2i", 0.3173, 0.9032, 0.5934], ["H", "2i", 0.3321, 0.9871, 0.2393], ["H", "2i", 0.3439, 0.7149, 0.7379], ["H", "2i", 0.3643, 0.3328, 0.8807], ["H", "2i", 0.4295, 0.9691, 0.0797], ["O", "2i", 0.2109, 0.6532, 0.3233], ["O", "2i", 0.2528, 0.9291, 0.4178], ["O", "2i", 0.3111, 0.1301, 0.7292], ["O", "2i", 0.3432, 0.4189, 0.8237], ["O", "2i", 0.4146, 0.2146, 0.9645], ["N", "2i", 0.241, 0.7476, 0.4046], ["N", "2i", 0.3286, 0.0589, 0.0961]], "relaxed_in": "r²SCAN+rVV10", "starting_structure": "a measured one from the Crystallography Open Database"}, "values": {"electron_mass_mₑ": 11, "electron_masses_by_direction_mₑ": {"at 2° from [110]": 3.8, "at 6° from [1−10]": 46, "normal to the ab plane": "over 50"}, "electron_density_of_states_mass_mₑ": 11, "effective_density_of_conduction_states_at_300_K_per_cm3": 8.9e+20, "conduction_bottom_at": "zone-boundary point k = (0, 0.5, 0)", "distance_to_the_next_conduction_band_eV": 0.03, "hole_mass_mₑ": 18, "hole_masses_by_direction_mₑ": {"along b": 8.8, "at 9° from the normal to the bc plane": 20, "normal to the ab plane": "over 50"}, "hole_density_of_states_mass_mₑ": 8.9, "effective_density_of_valence_states_at_300_K_per_cm3": 6.7e+20, "valence_top_at": "zone-boundary point k = (0, 0, 0.5)", "distance_to_the_next_valence_band_eV": 0.05}, "ground_state": {"method": "r²SCAN+rVV10", "program": "dft", "energy_above_hull_meV_per_atom": 256, "magnetic_order": "none"}, "notes_on_the_results": {"notes": ["Electrons, whose edge lies at the zone-boundary point k = (0, 0.5, 0): 3.80 mₑ at 2° from [110], 46.1 at 6° from [1−10] and 1800 normal to the ab plane, with a harmonic mean of 10.5. Their density-of-states mass, with all bands and valleys, is 10.8 mₑ. At the edge's own wavevector, the next band lies 0.37 eV higher. Among the states within 0.1 eV of the edge, that vertical distance falls to about 0.03 eV.", "Holes, whose edge lies at the zone-boundary point k = (0, 0, 0.5): 8.82 mₑ along b, 19.8 at 9° from the normal to the bc plane and 370 normal to the ab plane, with a harmonic mean of 18.0. Their density-of-states mass, with all bands and valleys, is 8.91 mₑ. At the edge's own wavevector, the next band lies 0.22 eV lower. Among the states within 0.1 eV of the edge, that vertical distance falls to about 0.05 eV.", "The remaining notes are on the crystal's structure and ground state.", "Its volume ends 7% smaller than in the measured structure from which it began. The calculation leaves out thermal and zero-point expansion."], "on_the_method": {"known_error": "We have no test on crystals of molecules or on bands as narrow as its electrons' and holes', whose masses depend strongly on the functional, and whose real carriers often hop as small polarons."}}, "run_times": {"this_property": ["r²SCAN+rVV10 single point with band energies, 5 runs (66 atoms, 18 k-points): from 17 s (bands at 58 k-points) to 59 s (bands at 299 k-points) on 16 vCPUs, summing to 3.5 min.", "BoltzTraP2, band interpolation and Boltzmann transport (66 atoms, 9 bands, 395 irreducible k-points): 7 s on 4 vCPUs (AMD EPYC).", "Together these used 57 vCPU-minutes."]}}